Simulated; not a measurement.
{"formula": "Ti3Pd2Pt3", "space_group": "Immm", "property": "Bader charges", "method": {"name": "r²SCAN, with Bader's analysis of the density", "program": "our DFT code", "known_error": "In our tests on over 100 crystals, our DFT code's and VASP's mean charges of an element differed by 0.01 e in the median, and by about 0.3 e at most, in perchlorates, where our DFT code's match a calculation with all the electrons."}, "notes": ["A Bader charge is not an oxidation state: in a salt it's usually smaller, and in an alloy it also counts how the atoms share the space.", "Our own script averages the atoms' charges, and gives any maximum of the density on a bond between two like atoms of a non-metal or metalloid to those atoms.", "Electrons between the atoms, as in an electride, count as an atom's unless the density has a maximum there.", "The values leave out spin–orbit coupling."], "values": {"mean_charges_e": {"Ti": 1.6, "Pd": -0.5, "Pt": -1.27}, "mean_basin_volumes_Å3": {"Ti": 9.2, "Pd": 16.3, "Pt": 20.8}}, "structure": {"cell": {"a": 3.548, "b": 4.094, "c": 16.918}, "sites": [["Ti", "2a", 0, 0, 0], ["Ti", "4j", 0.5, 0, 0.3612], ["Pd", "4i", 0, 0, 0.2476], ["Pt", "2c", 0.5, 0.5, 0], ["Pt", "4j", 0.5, 0, 0.1144]], "relaxed_in": "r²SCAN", "starting_structure": "a calculated one from the Alexandria database"}, "ground_state": {"method": "r²SCAN", "program": "our DFT code", "energy_above_hull_meV_per_atom": 30, "magnetic_order": "none"}, "run_times": {"this_property": ["Our DFT code, r²SCAN single point with Bader charges (8 atoms, 720 k-points): 39 s on 4 vCPUs (AMD EPYC)."]}}